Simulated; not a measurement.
{"formula": "C17H13F4NO", "space_group": "P-1", "property": "effective masses", "method": {"name": "r²SCAN+rVV10 without spin–orbit coupling or phonons, as the bare bands' conductivity masses, averaged over each edge's carriers at 300 K", "program": "The DFT code and BoltzTraP2 26.3.1"}, "notes": ["A carrier's mass is the harmonic mean over directions.", "The distance to the next band is the least at one k-point, among the states within 0.1 eV of the edge.", "A density-of-states mass gives the effective density of states at 300 K, and can lie under the conductivity mass where a band isn't parabolic.", "Values are capped at 50 mₑ. A heavier mass is only rough, and the interpolation's noise can make it far too light.", "Coordinates of k are in the reciprocal axes of the conventional cell.", "The remaining notes are on the crystal's structure and ground state.", "In a crystal of molecules, the gap in r²SCAN+rVV10 was typically 35 to 45% narrower than by G₀W₀ in our tests."], "values": {"electron_mass_mₑ": 22, "electron_masses_by_direction_mₑ": {"at 8° from [1−10]": 13, "at 21° from [110]": 22, "at 9° from the normal to the ab plane": "over 50"}, "electron_density_of_states_mass_mₑ": 13, "effective_density_of_conduction_states_at_300_K_per_cm3": 1.1e+21, "conduction_bottom_at": "near k = (0.19, −0.14, 0.21)", "distance_to_the_next_conduction_band_eV": 0.06, "hole_mass_mₑ": 11, "hole_masses_by_direction_mₑ": {"along a": 3.6, "at 8° from [01−1]": "over 50", "at 10° from [011]": "over 50"}, "hole_density_of_states_mass_mₑ": 9.9, "effective_density_of_valence_states_at_300_K_per_cm3": 7.8e+20, "valence_top_at": "zone-boundary point k = (0, 0.5, 0.5)", "distance_to_the_next_valence_band_eV": 0.12}, "structure": {"cell": {"a": 6.909, "b": 9.869, "c": 10.273, "alpha": 74.52, "beta": 87.88, "gamma": 78.48}, "sites": [["C", "2i", 0.0322, 0.0348, 0.307], ["C", "2i", 0.1374, 0.5271, 0.814], ["C", "2i", 0.1457, 0.5264, 0.6795], ["C", "2i", 0.1594, 0.3966, 0.9108], ["C", "2i", 0.1761, 0.4016, 0.6379], ["C", "2i", 0.1886, 0.2681, 0.8731], ["C", "2i", 0.1973, 0.2722, 0.736], ["C", "2i", 0.2147, 0.0234, 0.2202], ["C", "2i", 0.2104, 0.1299, 0.9755], ["C", "2i", 0.2587, 0.8827, 0.182], ["C", "2i", 0.2862, 0.7527, 0.2803], ["C", "2i", 0.2774, 0.8838, 0.0456], ["C", "2i", 0.3287, 0.6237, 0.2446], ["C", "2i", 0.3184, 0.7538, 0.0103], ["C", "2i", 0.3432, 0.6245, 0.1092], ["C", "2i", 0.3871, 0.1653, 0.3447], ["C", "2i", 0.4018, 0.0393, 0.2864], ["H", "2i", -0.0032, 0.139, 0.329], ["H", "2i", 0.0918, 0.9788, 0.7476], ["H", "2i", 0.0559, 0.9517, 0.4025], ["H", "2i", 0.1132, 0.6277, 0.8415], ["H", "2i", 0.1551, 0.3938, 0.0167], ["H", "2i", 0.1807, 0.4063, 0.5314], ["H", "2i", 0.2189, 0.1729, 0.7067], ["H", "2i", 0.2752, 0.7509, 0.3862], ["H", "2i", 0.3511, 0.523, 0.3224], ["H", "2i", 0.3313, 0.7568, 0.904], ["H", "2i", 0.3761, 0.5241, 0.081], ["H", "2i", 0.4488, 0.9437, 0.3694], ["H", "2i", 0.5202, 0.0428, 0.2125], ["O", "2i", 0.1686, 0.1448, 0.1005], ["N", "2i", 0.2605, 0.0107, 0.9431], ["F", "2i", 0.1223, 0.6533, 0.5845], ["F", "2i", 0.2825, 0.1519, 0.4602], ["F", "2i", 0.3036, 0.292, 0.2607], ["F", "2i", 0.4307, 0.8208, 0.6225]], "relaxed_in": "r²SCAN+rVV10", "starting_structure": "a measured one from the Crystallography Open Database"}, "ground_state": {"method": "r²SCAN+rVV10", "program": "dft", "energy_above_hull_meV_per_atom": 253, "magnetic_order": "none"}, "notes_on_the_results": {"notes": ["The conduction band comes within 0.02 eV of its bottom at the zone-boundary point k = (0, 0, 0.5) too.", "Electrons, whose edge lies at a point near k = (0.19, −0.14, 0.21): 12.7 mₑ at 8° from [1−10], 21.7 at 21° from [110] and 88 at 9° from the normal to the ab plane, with a harmonic mean of 22.0. Their band comes within 0.02 eV of that edge at the zone-boundary point k = (0, 0, 0.5), where the gap counts as direct. Their density-of-states mass, with all bands and valleys, is 12.5 mₑ. At the edge's own wavevector, the next band lies 0.22 eV higher. Among the states within 0.1 eV of the edge, that vertical distance falls to about 0.06 eV.", "The valence band comes within 0.02 eV of its top at the zone-boundary point k = (0, 0, 0.5) too.", "Holes, whose edge lies at the zone-boundary point k = (0, 0.5, 0.5): 3.58 mₑ along a, 900 at 8° from [01−1] and 1700 at 10° from [011], with a harmonic mean of 10.7. Their band comes within 0.02 eV of that edge at the zone-boundary point k = (0, 0, 0.5), where the gap counts as direct. Their density-of-states mass, with all bands and valleys, is 9.92 mₑ. At the edge's own wavevector, the next band lies 0.19 eV lower. Among the states within 0.1 eV of the edge, that vertical distance falls to about 0.12 eV.", "The remaining notes are on the crystal's structure and ground state.", "Its volume ends 9% smaller than in the measured structure from which it began. The calculation leaves out thermal and zero-point expansion."], "on_the_method": {"known_error": "We have no test on crystals of molecules or on bands as narrow as its electrons' and holes', whose masses depend strongly on the functional, and whose real carriers often hop as small polarons."}}, "run_times": {"this_property": ["r²SCAN+rVV10 single point with band energies, 5 runs (72 atoms, 18 k-points): from 14 s (bands at 2 k-points) to 94 s (bands at 50 k-points) on 16 vCPUs, summing to 3.9 min.", "BoltzTraP2, band interpolation and Boltzmann transport (72 atoms, 4 bands, 281 irreducible k-points): 3 s on 4 vCPUs (AMD EPYC).", "Together these used 63 vCPU-minutes."]}}